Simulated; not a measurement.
{"series": "Core levels after adsorption of benzotriazole on hydroxylated amorphous oxides", "what_changes": "the oxide", "about": "These values are gathered from the members' own records, and the series may have further members that aren't given here. A pair of members is compared in the methods that have both. The methods disagree on it if two put it in opposite orders, each by more than any stated margin, and it's otherwise too close to tell if one is within that margin. Signs are counted likewise. A percentage is null where the mean size is within the margin. Agreement between methods doesn't show that they're right.", "quantities": [{"quantity": "N 1s binding energy from the clean face's vacuum level, in eV", "methods_and_checks": ["Plane-wave PAW DFT in VASP 6.6.1, as the difference of total energies with and without a core hole, corrected on a surface for the hole's periodic images. Each functional takes the same structure, which r²SCAN+rVV10 in our DFT code relaxed, mostly from a learned potential's proposal. Each element's binding energies are tied to one measured line, so the functionals' agreement on their size shows little, and it's their changes between members that test them. The runs have a frozen core, and on our test molecules r²SCAN's 2p shifts of Al, Si, P and S were on average 6 to 7% larger than all-electron PySCF's, by up to 0.6 eV, and some metals' were off by as large a share or more. A small shift whose initial- and final-state parts nearly cancel can be off by a larger one. A member with unlike atoms of an element gives the sort that its note names. Unless the quantity names an element, that atom can be of another element from one member to the next, as the one that binds comes first. Outside metals each face has its own zero, its vacuum level, so a change of binding energy between faces includes that of their potentials, and spectra wouldn't show it as it stands. Members can differ in their site and coverage, and their own records have the known errors."], "members": [{"member": "amorphous Al₂O₃ with 7.2 OH per nm²", "note": "1s of N in benzotriazole, bonded to N and C, and to Al of the surface; its sort is unchecked against measurements", "r²SCAN": 405.46, "HSE06": 405.59, "PBEsol": 405.49}, {"member": "amorphous SiO₂ with 4.1 OH per nm²", "note": "1s of N in benzotriazole (which has no bond to the surface), bonded to H, N and C; its sort is unchecked against measurements", "r²SCAN": 407.0, "HSE06": 407.06, "PBEsol": 406.99}, {"member": "amorphous HfO₂ with 6.7 OH per nm²", "note": "1s of N in benzotriazole, bonded to N and C, and to Hf of the surface; its sort is unchecked against measurements", "r²SCAN": 404.65, "HSE06": 404.77, "PBEsol": 404.68}]}, {"quantity": "shift from free benzotriazole's N bonded to N and C, in eV", "methods_and_checks": ["Plane-wave PAW DFT in VASP 6.6.1, as the difference of total energies with and without a core hole, corrected on a surface for the hole's periodic images. Each functional takes the same structure, which r²SCAN+rVV10 in our DFT code relaxed, mostly from a learned potential's proposal. Each element's binding energies are tied to one measured line, so the functionals' agreement on their size shows little, and it's their changes between members that test them. The runs have a frozen core, and on our test molecules r²SCAN's 2p shifts of Al, Si, P and S were on average 6 to 7% larger than all-electron PySCF's, by up to 0.6 eV, and some metals' were off by as large a share or more. A small shift whose initial- and final-state parts nearly cancel can be off by a larger one. A member with unlike atoms of an element gives the sort that its note names. Unless the quantity names an element, that atom can be of another element from one member to the next, as the one that binds comes first. Outside metals each face has its own zero, its vacuum level, so a change of binding energy between faces includes that of their potentials, and spectra wouldn't show it as it stands. Members can differ in their site and coverage, and their own records have the known errors."], "members": [{"member": "amorphous Al₂O₃ with 7.2 OH per nm²", "note": "1s of N in benzotriazole, bonded to N and C, and to Al of the surface; counted from free benzotriazole's N bonded to N and C; its sort is unchecked against measurements", "r²SCAN": 0.28, "HSE06": 0.28, "PBEsol": 0.23}, {"member": "amorphous SiO₂ with 4.1 OH per nm²", "note": "1s of N in benzotriazole (which has no bond to the surface), bonded to N and C; counted from free benzotriazole's N bonded to N and C; its sort is unchecked against measurements", "r²SCAN": 0.3, "HSE06": 0.28, "PBEsol": 0.27}, {"member": "amorphous HfO₂ with 6.7 OH per nm²", "note": "1s of N in benzotriazole, bonded to N and C, and to Hf of the surface; counted from free benzotriazole's N bonded to N and C; its sort is unchecked against measurements", "r²SCAN": -0.53, "HSE06": -0.55, "PBEsol": -0.58}], "agreement": {"margin": 0.1, "all methods": {"on_each_member's_sign": {"agree": 3, "disagree": 0}, "on_each_pair's_order": {"agree": 2, "disagree": 0, "too_close_to_tell": 1}}, "HSE06 against r²SCAN": {"on_each_member's_sign": {"agree": 3, "disagree": 0}, "on_each_pair's_order": {"agree": 2, "disagree": 0, "too_close_to_tell": 1}, "mean_difference": -0.0133, "mean_absolute_difference_as_percent_of_the_mean_size": 3.6, "mean_absolute_difference_in_changes_between_members_as_percent_of_their_mean_size": 2.4}, "PBEsol against r²SCAN": {"on_each_member's_sign": {"agree": 3, "disagree": 0}, "on_each_pair's_order": {"agree": 2, "disagree": 0, "too_close_to_tell": 1}, "mean_difference": -0.0433, "mean_absolute_difference_as_percent_of_the_mean_size": 11.7, "mean_absolute_difference_in_changes_between_members_as_percent_of_their_mean_size": 2.4}}}, {"quantity": "C 1s binding energy from the clean face's vacuum level, in eV", "methods_and_checks": ["Plane-wave PAW DFT in VASP 6.6.1, as the difference of total energies with and without a core hole, corrected on a surface for the hole's periodic images. Each functional takes the same structure, which r²SCAN+rVV10 in our DFT code relaxed, mostly from a learned potential's proposal. Each element's binding energies are tied to one measured line, so the functionals' agreement on their size shows little, and it's their changes between members that test them. The runs have a frozen core, and on our test molecules r²SCAN's 2p shifts of Al, Si, P and S were on average 6 to 7% larger than all-electron PySCF's, by up to 0.6 eV, and some metals' were off by as large a share or more. A small shift whose initial- and final-state parts nearly cancel can be off by a larger one. A member with unlike atoms of an element gives the sort that its note names. Unless the quantity names an element, that atom can be of another element from one member to the next, as the one that binds comes first. Outside metals each face has its own zero, its vacuum level, so a change of binding energy between faces includes that of their potentials, and spectra wouldn't show it as it stands. Members can differ in their site and coverage, and their own records have the known errors."], "members": [{"member": "amorphous Al₂O₃ with 7.2 OH per nm²", "note": "1s of C in benzotriazole, bonded to N and 2 C; its sort is unchecked against measurements", "r²SCAN": 291.33, "HSE06": 291.43, "PBEsol": 291.36}, {"member": "amorphous SiO₂ with 4.1 OH per nm²", "note": "1s of C in benzotriazole (which has no bond to the surface), bonded to N and 2 C; the mean of 1 at 291.14 and 1 at 291.55 in r²SCAN; its sort is unchecked against measurements", "r²SCAN": 291.35, "HSE06": 291.41, "PBEsol": 291.39}, {"member": "amorphous HfO₂ with 6.7 OH per nm²", "note": "1s of C in benzotriazole, bonded to N and 2 C; its sort is unchecked against measurements", "r²SCAN": 290.64, "HSE06": 290.73, "PBEsol": 290.65}], "agreement": {"margin": 0.1, "all methods": {"on_each_member's_sign": {"agree": 3, "disagree": 0}, "on_each_pair's_order": {"agree": 2, "disagree": 0, "too_close_to_tell": 1}}, "HSE06 against r²SCAN": {"on_each_member's_sign": {"agree": 3, "disagree": 0}, "on_each_pair's_order": {"agree": 2, "disagree": 0, "too_close_to_tell": 1}, "mean_difference": 0.0833, "mean_absolute_difference_as_percent_of_the_mean_size": 0.0, "mean_absolute_difference_in_changes_between_members_as_percent_of_their_mean_size": 5.6}, "PBEsol against r²SCAN": {"on_each_member's_sign": {"agree": 3, "disagree": 0}, "on_each_pair's_order": {"agree": 2, "disagree": 0, "too_close_to_tell": 1}, "mean_difference": 0.0267, "mean_absolute_difference_as_percent_of_the_mean_size": 0.0, "mean_absolute_difference_in_changes_between_members_as_percent_of_their_mean_size": 4.2}}}, {"quantity": "shift from free benzotriazole's C bonded to N and 2 C, in eV", "methods_and_checks": ["Plane-wave PAW DFT in VASP 6.6.1, as the difference of total energies with and without a core hole, corrected on a surface for the hole's periodic images. Each functional takes the same structure, which r²SCAN+rVV10 in our DFT code relaxed, mostly from a learned potential's proposal. Each element's binding energies are tied to one measured line, so the functionals' agreement on their size shows little, and it's their changes between members that test them. The runs have a frozen core, and on our test molecules r²SCAN's 2p shifts of Al, Si, P and S were on average 6 to 7% larger than all-electron PySCF's, by up to 0.6 eV, and some metals' were off by as large a share or more. A small shift whose initial- and final-state parts nearly cancel can be off by a larger one. A member with unlike atoms of an element gives the sort that its note names. Unless the quantity names an element, that atom can be of another element from one member to the next, as the one that binds comes first. Outside metals each face has its own zero, its vacuum level, so a change of binding energy between faces includes that of their potentials, and spectra wouldn't show it as it stands. Members can differ in their site and coverage, and their own records have the known errors."], "members": [{"member": "amorphous Al₂O₃ with 7.2 OH per nm²", "note": "1s of C in benzotriazole, bonded to N and 2 C; counted from free benzotriazole's C bonded to N and 2 C (the one at 291.17 eV in r²SCAN, 1.38, 1.40 and 1.41 Å from its heavy neighbours); its sort is unchecked against measurements. Of its like atoms that share a line, only the one with the hole gives the shift. They differ in the gas, so a step to another member can include a change of atom.", "r²SCAN": 0.15, "HSE06": 0.19, "PBEsol": 0.08}, {"member": "amorphous SiO₂ with 4.1 OH per nm²", "note": "1s of C in benzotriazole (which has no bond to the surface), bonded to N and 2 C; the mean of 1 at -0.03 and 1 at -0.24 in r²SCAN; counted from free benzotriazole's C bonded to N and 2 C (the one at 291.17 eV in r²SCAN, 1.38, 1.40 and 1.41 Å from its heavy neighbours) and free benzotriazole's C bonded to N and 2 C (the one at 291.79 eV in r²SCAN, 1.36, 1.39 and 1.41 Å from its heavy neighbours); its sort is unchecked against measurements", "r²SCAN": -0.13, "HSE06": -0.14, "PBEsol": -0.19}, {"member": "amorphous HfO₂ with 6.7 OH per nm²", "note": "1s of C in benzotriazole, bonded to N and 2 C; counted from free benzotriazole's C bonded to N and 2 C (the one at 291.17 eV in r²SCAN, 1.38, 1.40 and 1.41 Å from its heavy neighbours); its sort is unchecked against measurements. Of its like atoms that share a line, only the one with the hole gives the shift. They differ in the gas, so a step to another member can include a change of atom.", "r²SCAN": -0.53, "HSE06": -0.51, "PBEsol": -0.63}], "agreement": {"margin": 0.1, "all methods": {"on_each_member's_sign": {"agree": 2, "disagree": 0, "too_close_to_tell": 1}, "on_each_pair's_order": {"agree": 3, "disagree": 0}}, "HSE06 against r²SCAN": {"on_each_member's_sign": {"agree": 3, "disagree": 0}, "on_each_pair's_order": {"agree": 3, "disagree": 0}, "mean_difference": 0.0167, "mean_absolute_difference_as_percent_of_the_mean_size": 8.6, "mean_absolute_difference_in_changes_between_members_as_percent_of_their_mean_size": 7.4}, "PBEsol against r²SCAN": {"on_each_member's_sign": {"agree": 2, "disagree": 0, "too_close_to_tell": 1}, "on_each_pair's_order": {"agree": 3, "disagree": 0}, "mean_difference": -0.0767, "mean_absolute_difference_as_percent_of_the_mean_size": 28.4, "mean_absolute_difference_in_changes_between_members_as_percent_of_their_mean_size": 5.9}}}, {"quantity": "shift from free benzotriazole's N bonded to 2 N, in eV", "methods_and_checks": ["Plane-wave PAW DFT in VASP 6.6.1, as the difference of total energies with and without a core hole, corrected on a surface for the hole's periodic images. Each functional takes the same structure, which r²SCAN+rVV10 in our DFT code relaxed, mostly from a learned potential's proposal. Each element's binding energies are tied to one measured line, so the functionals' agreement on their size shows little, and it's their changes between members that test them. The runs have a frozen core, and on our test molecules r²SCAN's 2p shifts of Al, Si, P and S were on average 6 to 7% larger than all-electron PySCF's, by up to 0.6 eV, and some metals' were off by as large a share or more. A small shift whose initial- and final-state parts nearly cancel can be off by a larger one. A member with unlike atoms of an element gives the sort that its note names. Unless the quantity names an element, that atom can be of another element from one member to the next, as the one that binds comes first. Outside metals each face has its own zero, its vacuum level, so a change of binding energy between faces includes that of their potentials, and spectra wouldn't show it as it stands. Members can differ in their site and coverage, and their own records have the known errors."], "members": [{"member": "amorphous Al₂O₃ with 7.2 OH per nm²", "note": "1s of N in benzotriazole, bonded to 2 N; counted from free benzotriazole's N bonded to 2 N; its sort is unchecked against measurements", "r²SCAN": -0.01, "HSE06": 0.01, "PBEsol": -0.07}, {"member": "amorphous SiO₂ with 4.1 OH per nm²", "note": "1s of N in benzotriazole (which has no bond to the surface), bonded to 2 N; counted from free benzotriazole's N bonded to 2 N; its sort is unchecked against measurements", "r²SCAN": 0.21, "HSE06": 0.19, "PBEsol": 0.17}, {"member": "amorphous HfO₂ with 6.7 OH per nm²", "note": "1s of N in benzotriazole, bonded to 2 N, and to Hf of the surface; counted from free benzotriazole's N bonded to 2 N; its own record has a doubt; its sort is unchecked against measurements. Its energy was slow to settle, probably as electrons drifted into a level that the hole pulls down, so every functional's value may include some or all of that transfer.", "HSE06": -0.58, "PBEsol": -0.65}]}, {"quantity": "shift from free benzotriazole's N bonded to H, C and N, in eV", "methods_and_checks": ["Plane-wave PAW DFT in VASP 6.6.1, as the difference of total energies with and without a core hole, corrected on a surface for the hole's periodic images. Each functional takes the same structure, which r²SCAN+rVV10 in our DFT code relaxed, mostly from a learned potential's proposal. Each element's binding energies are tied to one measured line, so the functionals' agreement on their size shows little, and it's their changes between members that test them. The runs have a frozen core, and on our test molecules r²SCAN's 2p shifts of Al, Si, P and S were on average 6 to 7% larger than all-electron PySCF's, by up to 0.6 eV, and some metals' were off by as large a share or more. A small shift whose initial- and final-state parts nearly cancel can be off by a larger one. A member with unlike atoms of an element gives the sort that its note names. Unless the quantity names an element, that atom can be of another element from one member to the next, as the one that binds comes first. Outside metals each face has its own zero, its vacuum level, so a change of binding energy between faces includes that of their potentials, and spectra wouldn't show it as it stands. Members can differ in their site and coverage, and their own records have the known errors."], "members": [{"member": "amorphous Al₂O₃ with 7.2 OH per nm²", "note": "1s of N in benzotriazole, bonded to H, N and C; counted from free benzotriazole's N bonded to H, C and N; its sort is unchecked against measurements", "r²SCAN": -0.56, "HSE06": -0.51, "PBEsol": -0.63}, {"member": "amorphous SiO₂ with 4.1 OH per nm²", "note": "1s of N in benzotriazole (which has no bond to the surface), bonded to H, N and C; counted from free benzotriazole's N bonded to H, C and N; its sort is unchecked against measurements", "r²SCAN": 0.08, "HSE06": 0.09, "PBEsol": 0.01}, {"member": "amorphous HfO₂ with 6.7 OH per nm²", "note": "1s of N in benzotriazole, bonded to H, N and C; counted from free benzotriazole's N bonded to H, C and N; its sort is unchecked against measurements", "r²SCAN": -1.17, "HSE06": -1.15, "PBEsol": -1.24}], "agreement": {"margin": 0.1, "all methods": {"on_each_member's_sign": {"agree": 2, "disagree": 0, "too_close_to_tell": 1}, "on_each_pair's_order": {"agree": 3, "disagree": 0}}, "HSE06 against r²SCAN": {"on_each_member's_sign": {"agree": 2, "disagree": 0, "too_close_to_tell": 1}, "on_each_pair's_order": {"agree": 3, "disagree": 0}, "mean_difference": 0.0267, "mean_absolute_difference_as_percent_of_the_mean_size": 4.4, "mean_absolute_difference_in_changes_between_members_as_percent_of_their_mean_size": 3.2}, "PBEsol against r²SCAN": {"on_each_member's_sign": {"agree": 2, "disagree": 0, "too_close_to_tell": 1}, "on_each_pair's_order": {"agree": 3, "disagree": 0}, "mean_difference": -0.07, "mean_absolute_difference_as_percent_of_the_mean_size": 11.6, "mean_absolute_difference_in_changes_between_members_as_percent_of_their_mean_size": 0.0}}}, {"quantity": "shift from free benzotriazole's C bonded to H and 2 C, in eV", "methods_and_checks": ["Plane-wave PAW DFT in VASP 6.6.1, as the difference of total energies with and without a core hole, corrected on a surface for the hole's periodic images. Each functional takes the same structure, which r²SCAN+rVV10 in our DFT code relaxed, mostly from a learned potential's proposal. Each element's binding energies are tied to one measured line, so the functionals' agreement on their size shows little, and it's their changes between members that test them. The runs have a frozen core, and on our test molecules r²SCAN's 2p shifts of Al, Si, P and S were on average 6 to 7% larger than all-electron PySCF's, by up to 0.6 eV, and some metals' were off by as large a share or more. A small shift whose initial- and final-state parts nearly cancel can be off by a larger one. A member with unlike atoms of an element gives the sort that its note names. Unless the quantity names an element, that atom can be of another element from one member to the next, as the one that binds comes first. Outside metals each face has its own zero, its vacuum level, so a change of binding energy between faces includes that of their potentials, and spectra wouldn't show it as it stands. Members can differ in their site and coverage, and their own records have the known errors."], "members": [{"member": "amorphous Al₂O₃ with 7.2 OH per nm²", "note": "1s of C in benzotriazole, bonded to H and 2 C; counted from free benzotriazole's C bonded to H and 2 C (the mean of 4 such atoms, at 290.61 eV in r²SCAN, which lie from 290.48 to 290.77); its sort is unchecked against measurements", "r²SCAN": -0.02, "HSE06": 0.01, "PBEsol": -0.09}, {"member": "amorphous SiO₂ with 4.1 OH per nm²", "note": "1s of C in benzotriazole (which has no bond to the surface), bonded to H and 2 C; counted from free benzotriazole's C bonded to H and 2 C (the mean of 4 such atoms, at 290.61 eV in r²SCAN, which lie from 290.48 to 290.77); its sort is unchecked against measurements", "r²SCAN": -0.56, "HSE06": -0.57, "PBEsol": -0.63}, {"member": "amorphous HfO₂ with 6.7 OH per nm²", "note": "1s of C in benzotriazole, bonded to H and 2 C; counted from free benzotriazole's C bonded to H and 2 C (the mean of 4 such atoms, at 290.61 eV in r²SCAN, which lie from 290.48 to 290.77); its sort is unchecked against measurements", "r²SCAN": -0.77, "HSE06": -0.74, "PBEsol": -0.87}], "agreement": {"margin": 0.1, "all methods": {"on_each_member's_sign": {"agree": 2, "disagree": 0, "too_close_to_tell": 1}, "on_each_pair's_order": {"agree": 3, "disagree": 0}}, "HSE06 against r²SCAN": {"on_each_member's_sign": {"agree": 2, "disagree": 0, "too_close_to_tell": 1}, "on_each_pair's_order": {"agree": 3, "disagree": 0}, "mean_difference": 0.0167, "mean_absolute_difference_as_percent_of_the_mean_size": 5.2, "mean_absolute_difference_in_changes_between_members_as_percent_of_their_mean_size": 5.3}, "PBEsol against r²SCAN": {"on_each_member's_sign": {"agree": 2, "disagree": 0, "too_close_to_tell": 1}, "on_each_pair's_order": {"agree": 3, "disagree": 0}, "mean_difference": -0.08, "mean_absolute_difference_as_percent_of_the_mean_size": 17.8, "mean_absolute_difference_in_changes_between_members_as_percent_of_their_mean_size": 4.0}}}, {"quantity": "shift from the substrate's own line, of a surface atom that the species has changed, in eV", "methods_and_checks": ["Plane-wave PAW DFT in VASP 6.6.1, as the difference of total energies with and without a core hole, corrected on a surface for the hole's periodic images. Each functional takes the same structure, which r²SCAN+rVV10 in our DFT code relaxed, mostly from a learned potential's proposal. Each element's binding energies are tied to one measured line, so the functionals' agreement on their size shows little, and it's their changes between members that test them. The runs have a frozen core, and on our test molecules r²SCAN's 2p shifts of Al, Si, P and S were on average 6 to 7% larger than all-electron PySCF's, by up to 0.6 eV, and some metals' were off by as large a share or more. A small shift whose initial- and final-state parts nearly cancel can be off by a larger one. A member with unlike atoms of an element gives the sort that its note names. Unless the quantity names an element, that atom can be of another element from one member to the next, as the one that binds comes first. Outside metals each face has its own zero, its vacuum level, so a change of binding energy between faces includes that of their potentials, and spectra wouldn't show it as it stands. Members can differ in their site and coverage, and their own records have the known errors."], "members": [{"member": "amorphous Al₂O₃ with 7.2 OH per nm²", "note": "2p3/2 of surface Al bonded to 5 O, and to N of the species; its sort is unchecked against measurements", "r²SCAN": 0.53, "HSE06": 0.55, "PBEsol": 0.5}, {"member": "amorphous HfO₂ with 6.7 OH per nm²", "note": "4f7/2 of surface Hf bonded to 6 O, and to N of the species; the mean of 1 at -0.25 and 1 at 0.32 in r²SCAN; its sort is unchecked against measurements", "r²SCAN": 0.03, "HSE06": 0.04, "PBEsol": 0.02}], "agreement": {"margin": 0.1, "all methods": {"on_each_member's_sign": {"agree": 1, "disagree": 0, "too_close_to_tell": 1}, "on_each_pair's_order": {"agree": 1, "disagree": 0}}, "HSE06 against r²SCAN": {"on_each_member's_sign": {"agree": 1, "disagree": 0, "too_close_to_tell": 1}, "on_each_pair's_order": {"agree": 1, "disagree": 0}, "mean_difference": 0.015, "mean_absolute_difference_as_percent_of_the_mean_size": 5.4, "mean_absolute_difference_in_changes_between_members_as_percent_of_their_mean_size": 2.0}, "PBEsol against r²SCAN": {"on_each_member's_sign": {"agree": 1, "disagree": 0, "too_close_to_tell": 1}, "on_each_pair's_order": {"agree": 1, "disagree": 0}, "mean_difference": -0.02, "mean_absolute_difference_as_percent_of_the_mean_size": 7.1, "mean_absolute_difference_in_changes_between_members_as_percent_of_their_mean_size": 4.0}}}]}